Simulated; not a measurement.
{"formula": "Au2Ga13", "space_group": "P-1", "property": "electric field gradients and quadrupole couplings", "method": {"name": "r²SCAN", "program": "dft", "known_error": "These runs use's own PAW data, which differ from the ground state's."}, "notes": ["The gradients are for atoms at rest. Vzz is the tensor's principal value of largest size. A coupling is the size of eQVzz/h, for the isotope's tabulated quadrupole moment Q (Stone, IAEA, INDC(NDS)-0833, 2021). A site's number counts its element's sites in the structure's order.", "Spin–orbit coupling is left out, which can move the gradients at and beside Au. In our tests it moved some heavy elements' by next to nothing, and Bi's in Bi₂Se₃ by over half."], "caution": "Some of these results are doubtful; see the notes after them.", "structure": {"cell": {"a": 6.122, "b": 6.167, "c": 8.65, "alpha": 58.58, "beta": 85.39, "gamma": 81.36}, "sites": [["Au", "2i", 0.2059, 0.8173, 0.3648], ["Ga", "1a", 0, 0, 0], ["Ga", "2i", 0.0817, 0.4407, 0.6901], ["Ga", "2i", 0.1191, 0.313, 0.1566], ["Ga", "2i", 0.2079, 0.07, 0.5469], ["Ga", "2i", 0.3392, 0.6387, 0.885], ["Ga", "2i", 0.4352, 0.0718, 0.8389], ["Ga", "2i", 0.4681, 0.4232, 0.372]], "relaxed_in": "r²SCAN", "starting_structure": "a calculated one from the Alexandria database"}, "values": {"sites": {"Au": {"Vzz_1e21_V_per_m2": 13.9, "asymmetry": 0.38, "Vzz_axis": "at 84° to its shortest bond (to Ga)", "isotope": "197Au", "quadrupole_coupling_size_MHz": 185, "highest_NQR_line_MHz": 94.4}, "Ga1": {"Vzz_1e21_V_per_m2": -4.93, "asymmetry": 0.63, "isotope": "69Ga", "quadrupole_coupling_size_MHz": 20.4, "highest_NQR_line_MHz": 10.8}, "Ga2": {"Vzz_1e21_V_per_m2": 3.9, "asymmetry": 0.91, "isotope": "69Ga", "quadrupole_coupling_size_MHz": 16.1, "highest_NQR_line_MHz": 9.1}, "Ga3": {"Vzz_1e21_V_per_m2": 6.08, "asymmetry": 0.56, "isotope": "69Ga", "quadrupole_coupling_size_MHz": 25.2, "highest_NQR_line_MHz": 13.2}, "Ga4": {"Vzz_1e21_V_per_m2": -3.54, "asymmetry": 0.54, "isotope": "69Ga", "quadrupole_coupling_size_MHz": 14.6, "highest_NQR_line_MHz": 7.67}, "Ga5": {"Vzz_1e21_V_per_m2": -3.39, "asymmetry": 0.69, "isotope": "69Ga", "quadrupole_coupling_size_MHz": 14.0, "highest_NQR_line_MHz": 7.55}, "Ga6": {"Vzz_1e21_V_per_m2": 2.7, "asymmetry": 0.91, "isotope": "69Ga", "quadrupole_coupling_size_MHz": 11.1, "highest_NQR_line_MHz": 6.3}, "Ga7": {"Vzz_1e21_V_per_m2": 5.09, "asymmetry": 0.12, "isotope": "69Ga", "quadrupole_coupling_size_MHz": 21.0, "highest_NQR_line_MHz": 10.5}}}, "ground_state": {"method": "r²SCAN", "program": "dft", "energy_above_hull_meV_per_atom": 103, "magnetic_order": "none"}, "notes_on_the_results": {"notes": ["By Löwdin's projections in the DFT code, Au's d orbitals hold 9.51 electrons, and dxy + dx²−y² − (dxz + dyz)/2 − dz² is −0.05, with z along the axis of Vzz. These counts move charge from anions to cations, so they compare only between sites with like neighbours, and to about 0.03 electron. A positive imbalance makes Vzz more positive, but uneven p orbitals, which aren't counted, often outweigh it.", "The gradient at Au is less sure than the known error says. Those of linear gold(I) were 11 to 38% too small, and those of square-planar gold(III) up to 1.9 mm/s off, most of all where the measured one is near zero.", "At Ga1, Ga2, Ga3, Ga4, Ga5, Ga6 and Ga7, a coarser mesh of k-points may change the gradient by up to a quarter, or by 0.04 × 10²¹ V/m² where it is small.", "Where the asymmetry is near 1, Vzz's sign and axis say little.", "The remaining notes are on the crystal's structure and ground state.", "The crystal's relaxation moved far from the starting structure."]}, "run_times": {"this_property": ["r²SCAN single point with electric field gradients (15 atoms, 768 k-points): 70 s on 16 vCPUs (Intel Xeon).", "r²SCAN single point with electric field gradients on a coarser k-mesh as a check (15 atoms, 336 k-points): 35 s on 16 vCPUs (Intel Xeon).", "r²SCAN single point (15 atoms, 320 k-points): 64 s on 16 vCPUs (Intel Xeon).", "Together these used 45 vCPU-minutes."]}}